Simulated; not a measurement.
{"formula": "HgBiAs", "space_group": "Cmcm", "property": "optical response and colour of a metal", "method": {"name": "r²SCAN+rVV10", "program": "dft", "known_error": "In our tests on 21 metals, its reflectance near 633 nm missed the measured one by 4 percentage points in the median, but by 19 to 28 in copper, TiN and AuAl₂, and in an earlier test by 38 in VN."}, "notes": ["The spectrum is that of independent particles, without local fields or spin–orbit coupling. The free electrons' damping isn't calculated, but taken as 0.1 eV. The transitions between bands are smeared by 0.1 eV, and their lifetimes, which would smooth peaks and dips, are left out.", "A reflectance is a flat surface's at normal incidence, and the colour is that of its mirror reflection in daylight. They and ε are means over polarisations. The film is free-standing and has that mean ε, and the sunlight is AM1.5G. The sphere is far smaller than the wavelength, and a value for a range is a mean over photon energy.", "The lowest plasmon is taken as the first energy at which ε₁ rises through zero with an ε₂ under 2, or under 5 if that zero is sharp. The strongest peak of energy loss can lie far higher. Over 8 eV ε₁ often grazes zero, so the plasmon can be many eV wide, and another zero could have counted. Its energy hasn't been tested against measurement."], "structure": {"cell": {"a": 4.129, "b": 12.895, "c": 5.956}, "sites": [["Hg", "4c", 0, 0.0192, 0.25], ["Bi", "4c", 0, 0.3315, 0.25], ["As", "4c", 0, 0.6773, 0.25]], "relaxed_in": "r²SCAN+rVV10", "starting_structure": "a calculated one from the Alexandria database"}, "values": {"unscreened_plasma_energy_of_free_electrons_eV": 5.65, "least_unscreened_plasma_energy_over_polarisations_eV": 3.24, "polarisation_of_plasmon_and_onset": "along a", "lowest_plasmon_eV": 12.51, "interband_onset_eV": null, "reflectance_percent": {"450 nm": 79, "550 nm": 81, "633 nm": 83, "650 nm": 83}, "permittivity_at_633_nm": {"ε1": -32, "ε2": 25}, "interband_ε2": {"0.5 eV": 81, "0.75 eV": 122, "1 eV": 101, "1.25 eV": 51, "1.5 eV": 55, "2 eV": 23, "3 eV": 8.5, "5 eV": 2.5}, "plasmonic_quality_−ε1/ε2_at_633_nm": 1.3, "colour_CIELAB": {"L*": 92, "a*": 0, "b*": 2, "C*": 2}, "sunlight_absorbed_by_an_opaque_piece_percent": 21, "daylight_through_a_10_nm_film_percent": 16, "width_of_hyperbolic_range_eV": 0.43, "absorption_of_a_small_sphere_in_water_um2_per_um3": {"400 to 700 nm": 8.9, "700 to 1350 nm": 2.0}, "mean_interband_ε2_from_800_to_2500_nm": 84}, "ground_state": {"method": "r²SCAN+rVV10", "program": "dft", "energy_above_hull_meV_per_atom": 74, "magnetic_order": "none"}, "notes_on_the_results": {"notes": ["The free electrons' plasma energy is 5.65 eV (6.8 along a, 6.3 along b and 3.2 along c). The plasmon is given for light polarised along a, where the crystal conducts best. That polarisation's ε₁ first rises through zero at 1.30 eV, but with an ε₂ of 51 that is too damped to count as a plasmon. The lowest zero that is sharp, or has little loss, is the plasmon at 12.51 eV. By axis, the lowest plasmons are: none under 8 eV (a zero at 1.30 eV is too damped) along a, 6.92 eV (a zero at 1.22 eV is too damped) along b and none under 8 eV (a zero at 0.24 eV is too damped) along c.", "Up to 8 eV, the mean ε₂ of the transitions between bands has a local peak of 166 at 0.8 eV. For light polarised along a, the ε₂ of the transitions between bands is already over 1 at 0.3 eV, the lowest energy that is looked at, so no onset is given. A clear window, in which it stays under 1 just above the plasmon, is looked for only where the plasmon lies under 5 eV.", "At 633 nm, depending on the polarisation, it reflects 79% along a, 79% along b and 89% along c, a contrast of 10 points.", "The absorption of a small sphere of it in water has no strong, clear peak between 0.5 and 5 eV, but rises to 208 μm² per μm³ by 5 eV. The sphere's plasmon needs ε₁ near −3.5 and a small ε₂.", "From 0.3 eV, the lowest energy that is looked at, to 0.73 eV the crystal is hyperbolic: ε₁ is negative for one polarisation and positive for another, and in both larger in size than ε₂. The loss matters least at 0.35 eV, where ε is −264 + 152i along a, −193 + 165i along b and 92 + 53i along c. Its upper end is set by the negative ε₁, and just beyond it ε is −55 + 55i along a."]}, "run_times": {"this_property": ["r²SCAN+rVV10 single point with independent-particle optics (6 atoms, 384 k-points, 95 bands, k·p interpolation between the k-points): 2.0 min on 4 vCPUs (AMD EPYC)."]}}